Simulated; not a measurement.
{"material": "amorphous SiO₂/largely crystalline HfO₂ with an oxide layer of 75% Pb and 25% Ta", "family": "dipole layers between amorphous silica and largely crystalline hafnia", "design": {"dopant": "Pb", "codopant": "Ta", "share": 25}, "added_cations_1e14_per_cm2": {"Pb": 5.44, "Ta": 1.81}, "method": "Learned potentials made this structure. NEP89 quenched the two films, and PET-MAD relaxed them, and then, with every mass set to 25 u, melted the middle of the stack at 5000 K, held it at 3200 K for 4.5 ps, cooled it to 1400 K in 9 ps and then to 100 K, and relaxed it. r²SCAN at 500 eV (PAW, Γ point, dipole correction) then relaxed it for up to 12 steps, towards 0.12 eV/Å. Atoms tagged 0 stayed where the potentials put them, and those tagged 2 moved as one body. The undoped stacks' and crystalline oxides' values were calculated beforehand in the DFT code, with the same PAW files. A threshold shift is the vacuum step of a blank, which is the same stack with a layer of HfO₂, less this stack's.", "check_against_measurements": "This method missed its check: for six elements, differences between mean shifts were 0.32 V off, where 0.25 was allowed and predicting no change gives 0.44. That supports a large change's direction, and not its size. The other quantities are unchecked. No measured shift was compared for Pb.", "limits": "There is no silicon channel, gate metal or fixed charge, and the layer was put at the interface by hand. The potentials have no explicit long-range electrostatics. PET-MAD's energies favour large dipoles more than r²SCAN's do, so it probably exaggerates differences between layers. The slab's free faces can set its gap. The melt's height is fixed by an assumed volume for each oxide, which the added thickness mostly repeats.", "note": "This is one small glass. Its step scatters from glass to glass by 0.6 to 1.2 V, depending on the layer, so only the mean of many is a prediction. A state's shares are as the DFT code divides it among the atoms, and another division would give other shares.", "zero_of_the_shifts": "The blank only adds HfO₂ to HfO₂, which should shift nothing, yet its vacuum step lies 0.26 ± 0.05 V from that of the stack with no layer, for an unknown cause. So the zero of these shifts is unsure by about that much, and those from the blank were mostly more negative than the measured ones.", "threshold_shift_of_all_cells_V": {"mean": -0.718, "standard_error": 0.073, "cells": 128, "mean_from_the_stack_with_no_layer": -0.453}, "r2SCAN": {"vacuum_step_hafnia_less_silica_eV": -1.264, "slab_gap_eV": 3.39, "highest_filled_state_shares": {"Si": 0.02, "O": 0.73, "Hf": 0.01, "Pb": 0.23, "Ta": 0.01}, "lowest_empty_state_shares": {"Si": 0.0, "O": 0.34, "Hf": 0.09, "Pb": 0.02, "Ta": 0.55}, "threshold_shift_V": -0.668, "largest_force_left_eV_per_angstrom": 0.106, "dopants": {"Pb": {"effective_coordination_number": 3.41, "oxygen_bond_angstrom": 2.346, "share_of_its_oxygens_on_Si": 0.35, "share_of_its_oxygens_on_Hf": 0.53}, "Ta": {"effective_coordination_number": 5.01, "oxygen_bond_angstrom": 1.958, "share_of_its_oxygens_on_Si": 0.09, "share_of_its_oxygens_on_Hf": 0.82}}, "Si_O_Si_bridges": 44, "oxygens_on_one_Si": 8, "O_O_bonds": 0}, "structure_from_the_learned_potentials": {"cell_angstrom": [10.5, 10.5, 30.0], "elements": "Si O O O O Si Si O O O Si O Si O O Si Si O Si Si O O O O O O O Si O O Si O O O O O O O Si O Si Si O O Si O Si O O O O Si O O O O Si O O O Si O O Si O O Si O O Si Si Si O Hf Hf O O O O O O O O Hf O Hf O O O O O Hf O Hf O Hf O O O O O Hf Hf O O Hf Hf O O O O O Hf Hf O O O O Hf Hf O O O O Hf Hf O O O O Hf Hf O O Hf Hf O Hf Hf O O O Hf O Pb O Pb O Pb O Pb O O Pb O O O O Pb O O Ta Ta", "tags": "0000010110110111001010101011001011000011011001010110110111100001101001002212221211111122212121211221211122121112221111221221121112222221122122111111111111111111111", "positions_angstrom": [[2.89, 8.423, 5.932], [7.888, 6.806, 6.28], [8.286, 2.009, 7.258], [9.665, 8.575, 5.784], [4.387, 8.602, 5.356], [9.469, 2.761, 11.266], [6.776, 9.222, 8.813], [4.45, 3.648, 10.294], [0.521, 5.648, 13.332], [8.072, 8.752, 7.949], [7.178, 3.58, 17.315], [9.847, 5.718, 10.997], [1.938, 3.24, 6.999], [7.426, 0.049, 9.486], [8.196, 5.788, 13.034], [8.677, 5.21, 9.967], [1.843, 8.073, 8.473], [3.144, 2.26, 6.519], [6.848, 6.031, 12.092], [1.388, 6.0, 6.474], [6.24, 1.967, 10.66], [4.971, 0.527, 5.767], [1.787, 9.728, 12.249], [1.742, 9.541, 5.574], [7.305, 5.838, 10.546], [8.966, 5.626, 8.468], [6.364, 7.537, 12.451], [9.682, 5.235, 12.554], [0.643, 9.047, 7.932], [0.4, 2.81, 6.695], [1.26, 2.16, 9.442], [2.182, 4.626, 6.236], [4.261, 8.952, 11.598], [9.499, 3.608, 12.647], [7.006, 9.18, 5.522], [5.868, 2.868, 6.211], [1.496, 6.551, 8.005], [10.315, 5.756, 6.176], [2.686, 8.587, 11.628], [6.21, 8.32, 10.001], [8.16, 8.385, 6.355], [7.244, 0.755, 10.919], [8.676, 1.343, 11.478], [10.125, 0.452, 6.304], [8.85, 5.644, 6.845], [4.516, 2.742, 12.893], [0.329, 9.528, 6.394], [2.102, 8.298, 10.047], [4.987, 1.571, 8.27], [0.522, 2.635, 10.828], [2.482, 7.193, 12.37], [9.874, 1.693, 7.276], [2.123, 0.881, 9.748], [6.644, 10.121, 11.919], [2.157, 7.042, 5.496], [5.595, 5.038, 12.326], [5.839, 8.754, 11.528], [2.913, 4.71, 12.353], [5.359, 1.247, 15.436], [5.635, 9.435, 7.686], [4.702, 1.822, 6.678], [6.578, 3.609, 8.572], [3.113, 8.473, 7.549], [2.177, 5.885, 13.236], [8.687, 3.592, 10.121], [1.97, 3.516, 8.584], [4.331, 3.986, 11.929], [10.328, 1.296, 8.761], [8.047, 4.34, 6.381], [5.486, 2.703, 9.426], [7.188, 3.207, 7.103], [5.518, 9.542, 6.073], [3.518, 2.051, 22.816], [0.018, 0.58, 24.209], [3.407, 5.649, 16.601], [7.014, 2.05, 22.82], [5.263, 4.538, 24.586], [5.269, 6.979, 24.637], [5.224, 8.596, 20.928], [5.27, 9.787, 24.582], [6.96, 8.696, 19.036], [3.326, 8.608, 18.941], [8.795, 8.715, 20.899], [3.509, 9.876, 20.558], [5.434, 3.399, 20.895], [0.008, 4.758, 20.504], [0.015, 4.578, 22.629], [0.012, 7.302, 22.823], [0.023, 9.829, 22.625], [8.796, 0.674, 20.807], [1.77, 9.784, 24.58], [5.257, 7.293, 19.151], [3.515, 4.579, 22.63], [3.436, 4.719, 20.497], [0.016, 2.053, 22.823], [7.061, 4.908, 20.54], [1.774, 8.696, 20.989], [3.516, 7.299, 22.826], [8.764, 4.538, 24.584], [4.806, 0.383, 18.031], [7.02, 7.297, 22.817], [1.602, 2.247, 18.734], [8.696, 7.425, 19.171], [8.795, 5.972, 20.726], [1.77, 1.726, 24.632], [3.519, 0.58, 24.207], [5.16, 2.098, 19.35], [8.762, 6.982, 24.644], [6.982, 6.238, 18.989], [7.484, 4.782, 16.354], [5.195, 5.88, 20.68], [3.522, 9.824, 22.625], [7.016, 5.832, 24.213], [8.764, 3.168, 23.111], [3.438, 3.091, 19.218], [4.993, 7.017, 17.106], [1.757, 6.02, 20.65], [10.428, 3.45, 18.905], [7.015, 0.582, 24.211], [8.766, 8.418, 23.108], [2.047, 0.696, 20.131], [1.764, 4.534, 24.585], [8.77, 9.791, 24.576], [3.454, 5.977, 18.856], [8.849, 2.091, 19.363], [1.765, 8.415, 23.108], [8.838, 7.307, 17.181], [4.455, 4.28, 15.558], [2.091, 4.135, 17.051], [5.264, 1.731, 24.639], [5.265, 3.17, 23.111], [5.269, 8.416, 23.11], [1.76, 6.976, 24.638], [7.016, 9.828, 22.628], [0.011, 5.83, 24.214], [7.01, 10.028, 20.516], [1.671, 3.487, 20.96], [1.767, 3.168, 23.109], [3.513, 5.83, 24.216], [0.03, 6.116, 18.898], [8.764, 1.73, 24.638], [7.017, 4.575, 22.629], [0.074, 10.065, 20.451], [8.814, 3.392, 21.0], [7.007, 7.244, 15.885], [0.167, 8.603, 19.051], [3.242, 9.839, 16.748], [7.046, 1.053, 19.042], [10.379, 5.677, 16.619], [2.222, 1.285, 17.134], [6.125, 3.189, 14.374], [5.678, 2.971, 17.57], [2.601, 6.068, 14.763], [0.359, 10.092, 10.627], [1.809, 7.097, 17.255], [5.136, 0.62, 20.736], [7.946, 2.141, 16.918], [7.016, 9.673, 16.381], [2.783, 2.761, 15.291], [7.608, 3.761, 18.898], [10.416, 0.916, 18.882], [6.401, 0.766, 16.888], [1.682, 7.324, 19.143]]}, "structure_after_r2SCAN": {"cell_angstrom": [10.5, 10.5, 30.0], "elements": "Si O O O O Si Si O O O Si O Si O O Si Si O Si Si O O O O O O O Si O O Si O O O O O O O Si O Si Si O O Si O Si O O O O Si O O O O Si O O O Si O O Si O O Si O O Si Si Si O Hf Hf O O O O O O O O Hf O Hf O O O O O Hf O Hf O Hf O O O O O Hf Hf O O Hf Hf O O O O O Hf Hf O O O O Hf Hf O O O O Hf Hf O O O O Hf Hf O O Hf Hf O Hf Hf O O O Hf O Pb O Pb O Pb O Pb O O Pb O O O O Pb O O Ta Ta", "tags": "0000010110110111001010101011001011000011011001010110110111100001101001002212221211111122212121211221211122121112221111221221121112222221122122111111111111111111111", "positions_angstrom": [[2.89, 8.423, 5.932], [7.888, 6.806, 6.28], [8.286, 2.009, 7.258], [9.665, 8.575, 5.784], [4.387, 8.602, 5.356], [9.481, 2.712, 11.238], [6.776, 9.222, 8.813], [4.451, 3.634, 10.216], [0.543, 5.584, 13.309], [8.072, 8.752, 7.949], [7.256, 2.324, 17.164], [9.845, 5.679, 10.982], [1.938, 3.24, 6.999], [7.412, 0.055, 9.47], [8.195, 5.723, 13.01], [8.676, 5.164, 9.954], [1.843, 8.073, 8.473], [3.144, 2.26, 6.519], [6.815, 5.916, 12.088], [1.388, 6.0, 6.474], [6.245, 1.954, 10.666], [4.971, 0.527, 5.767], [1.818, 9.707, 12.221], [1.742, 9.541, 5.574], [7.288, 5.74, 10.543], [8.966, 5.626, 8.468], [6.337, 7.432, 12.427], [9.69, 5.192, 12.535], [0.643, 9.047, 7.932], [0.4, 2.81, 6.695], [1.275, 2.14, 9.428], [2.182, 4.626, 6.236], [4.264, 8.86, 11.577], [9.492, 3.566, 12.611], [7.006, 9.18, 5.522], [5.868, 2.868, 6.211], [1.496, 6.551, 8.005], [10.315, 5.756, 6.176], [2.687, 8.522, 11.648], [6.24, 8.286, 9.987], [8.16, 8.385, 6.355], [7.234, 0.724, 10.918], [8.668, 1.309, 11.471], [10.125, 0.452, 6.304], [8.85, 5.644, 6.845], [4.281, 2.616, 12.747], [0.329, 9.528, 6.394], [2.092, 8.226, 10.064], [4.987, 1.571, 8.27], [0.543, 2.567, 10.837], [2.474, 7.205, 12.529], [9.874, 1.693, 7.276], [2.144, 0.856, 9.691], [6.638, 10.064, 11.893], [2.157, 7.042, 5.496], [5.588, 4.889, 12.33], [5.846, 8.676, 11.52], [2.877, 4.74, 12.06], [5.845, 0.352, 14.948], [5.635, 9.435, 7.686], [4.702, 1.822, 6.678], [6.578, 3.609, 8.572], [3.113, 8.473, 7.549], [2.21, 5.748, 13.15], [8.739, 3.543, 10.068], [1.97, 3.516, 8.584], [4.273, 3.912, 11.85], [10.328, 1.296, 8.761], [8.047, 4.34, 6.381], [5.5, 2.686, 9.415], [7.188, 3.207, 7.103], [5.518, 9.542, 6.073], [3.363, 0.613, 22.657], [-0.138, -0.857, 24.05], [3.296, 4.719, 16.361], [6.858, 0.613, 22.662], [5.107, 3.1, 24.427], [5.113, 5.541, 24.478], [5.048, 7.23, 20.788], [5.114, 8.35, 24.423], [6.805, 7.395, 18.875], [3.151, 7.392, 18.758], [8.61, 7.314, 20.765], [3.308, 8.48, 20.443], [5.314, 1.977, 20.634], [-0.163, 3.373, 20.342], [-0.141, 3.141, 22.47], [-0.143, 5.864, 22.665], [-0.133, 8.392, 22.466], [8.589, -0.721, 20.651], [1.615, 8.347, 24.421], [5.107, 5.988, 19.033], [3.36, 3.141, 22.471], [3.303, 3.369, 20.308], [-0.14, 0.615, 22.664], [6.892, 3.526, 20.391], [1.617, 7.2, 20.816], [3.36, 5.862, 22.667], [8.608, 3.1, 24.425], [4.784, -0.744, 17.44], [6.865, 5.86, 22.658], [1.428, 0.778, 18.878], [8.534, 6.061, 19.036], [8.648, 4.574, 20.582], [1.614, 0.289, 24.473], [3.363, -0.857, 24.048], [4.99, 0.77, 18.983], [8.606, 5.545, 24.485], [6.8, 4.908, 18.873], [7.602, 3.468, 16.153], [5.022, 4.498, 20.546], [3.366, 8.387, 22.466], [6.861, 4.394, 24.054], [8.609, 1.73, 22.952], [3.274, 1.832, 18.945], [4.88, 5.985, 17.006], [1.598, 4.573, 20.462], [10.346, 2.06, 18.769], [6.859, -0.855, 24.052], [8.61, 6.98, 22.95], [1.782, -0.729, 20.233], [1.608, 3.097, 24.426], [8.614, 8.353, 24.418], [3.306, 4.738, 18.686], [8.695, 0.718, 19.188], [1.61, 6.978, 22.949], [8.644, 6.073, 17.056], [4.441, 3.318, 15.525], [1.893, 3.25, 16.45], [5.108, 0.293, 24.48], [5.109, 1.732, 22.952], [5.113, 6.978, 22.951], [1.604, 5.539, 24.479], [6.861, 8.39, 22.469], [-0.144, 4.393, 24.055], [6.816, 8.708, 20.337], [1.545, 2.038, 20.801], [1.611, 1.731, 22.95], [3.357, 4.392, 24.057], [-0.136, 4.758, 18.722], [8.608, 0.293, 24.479], [6.862, 3.138, 22.47], [-0.158, 8.648, 20.343], [8.671, 1.976, 20.856], [6.871, 6.229, 15.743], [-0.036, 7.242, 18.927], [3.028, 8.549, 16.615], [6.885, -0.243, 18.869], [10.169, 4.422, 16.368], [2.133, 0.03, 17.213], [6.069, 2.553, 14.134], [5.734, 1.732, 17.34], [2.824, 5.599, 14.608], [0.391, 10.09, 10.626], [1.62, 5.942, 17.124], [4.873, -0.762, 20.312], [8.059, 0.871, 16.892], [7.056, 8.497, 16.049], [2.842, 1.654, 15.302], [7.628, 2.528, 18.741], [10.252, -0.491, 18.796], [6.458, -0.372, 16.502], [1.493, 5.973, 19.002]]}, "run_times": ["melt and quench of 2 cells with the learned potential PET-MAD, 64 runs (163 atoms): 2,686 to 6,185 s each on 4 vCPUs (AMD EPYC).", "r²SCAN relaxation, 128 runs (163 atoms): 104 to 767 s each on 16 vCPUs (AMD EPYC, Intel Xeon).", "HSE06 single point, 4 runs (163 atoms): 394 to 766 s each on 16 vCPUs (AMD EPYC, Intel Xeon)."]}